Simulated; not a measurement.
{"formula": "Al2Se3", "space_group": "Cc", "property": "effective masses", "method": {"name": "r²SCAN+rVV10 without spin–orbit coupling or phonons, as the bare bands' conductivity masses, averaged over each edge's carriers at 300 K", "program": "The DFT code and BoltzTraP2 26.3.1", "known_error": "In our tests against HSE06 with spin–orbit coupling, r²SCAN's mean masses were 8% off for the electrons of 12 semiconductors and 13% off for the holes of nine, which were mostly too light."}, "notes": ["A carrier's mass is the harmonic mean over directions.", "The distance to the next band is the least at one k-point, among the states within 0.1 eV of the edge.", "Coordinates of k are in the reciprocal axes of the conventional cell.", "The remaining notes are on the crystal's structure and ground state.", "A crystal with this formula and space group has been made, but this one began from another, predicted structure, and needn't have the same arrangement of atoms.", "The gap in r²SCAN+rVV10 is typically 20 to 30% too narrow, by our tests."], "caution": "The crystal's structure or ground state is in some doubt; see the notes after the results.", "values": {"electron_mass_mₑ": 0.4, "electron_masses_by_direction_mₑ": {"along [101]": 0.27, "along b": 0.48, "along [10−1]": 0.58}, "electron_density_of_states_mass_mₑ": 0.45, "effective_density_of_conduction_states_at_300_K_per_cm3": 7.7e+18, "conduction_bottom_at": "zone-boundary point k = (0, 1, 0)", "distance_to_the_next_conduction_band_eV": 0.52, "hole_mass_mₑ": 1.6, "hole_masses_by_direction_mₑ": {"at 8° from the normal to the ab plane": 0.67, "at 8° from a": 5.1, "along b": 8.2}, "hole_density_of_states_mass_mₑ": 3.9, "effective_density_of_valence_states_at_300_K_per_cm3": 1.9e+20, "valence_top_at": "zone-boundary point k = (0, 1, 0)", "distance_to_the_next_valence_band_eV": 0.16}, "structure": {"cell": {"a": 6.68, "b": 11.725, "c": 6.656, "beta": 108.64}, "sites": [["Al", "4a", 0, 0.0847, 0], ["Al", "4a", 0.0314, 0.2525, 0.5026], ["Se", "4a", 0.1352, 0.4152, 0.3644], ["Se", "4a", 0.1457, 0.2542, 0.8877], ["Se", "4a", 0.1586, 0.0792, 0.3837]], "relaxed_in": "r²SCAN+rVV10", "starting_structure": "a calculated one from the Alexandria database"}, "ground_state": {"method": "r²SCAN+rVV10", "program": "dft", "energy_above_hull_meV_per_atom": 5, "magnetic_order": "none"}, "notes_on_the_results": {"notes": ["The remaining notes are on the crystal's structure and ground state.", "The crystal lies 5 meV per atom above another structure of this formula, one built by analogy with a form of GaCrSe₃, in space group Pnma."]}, "run_times": {"this_property": ["r²SCAN+rVV10 single point with band energies, 5 runs (10 atoms, 36 k-points): from 9 s (bands at 76 k-points) to 24 s (bands at 264 k-points) on 16 vCPUs, summing to 82 s.", "BoltzTraP2, band interpolation and Boltzmann transport (10 atoms, 3 bands, 601 irreducible k-points): 7 s on 4 vCPUs (Intel Xeon).", "Together these used 22 vCPU-minutes."]}}